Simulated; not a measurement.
{"formula": "SrPt2SbAs", "space_group": "P4/nmm", "property": "relaxed structure and formation energy", "method": {"name": "r²SCAN", "program": "our DFT code", "known_error": "On compounds other than oxides and halides in our tests, it missed measured formation enthalpies by 0.06 eV per atom and volumes by 1.6% on average. Its competing phases and elements may have used any of our builds. Put on one zero, their energies agreed within 0.13 meV per atom in nine of ten, but about one magnetic run in fifty ended in another state."}, "notes": ["A learned potential took the relaxation's first steps, and DFT finished it. No distortion of lower symmetry was looked for, except any that an order of spins or orbitals brings, so the crystal may be unstable against one.", "The values with spin–orbit coupling rest on a further run, with no atom moved. All the others leave it out. In our tests on six compounds, our DFT code and VASP differed by 0.01 eV per atom on average in the coupling's effect on the formation energy.", "The hull is built from a list of measured and predicted phases of these elements, in the same method. Most of those were relaxed by a learned potential and then loosely by DFT, which in a few left the potential's cell as it was.", "In our tests the cohesive energies of 22 transition metals missed by 0.4 eV per atom on average, and a compound carries its elements' errors in proportion.", "The states at the Fermi level are averaged over about 0.1 eV.", "A label such as Pt1 counts that element's sites, in the structure's order.", "Our list of phases has no other structure of this formula, so none was compared."], "structure": {"origin_choice": 2, "cell": {"a": 4.609, "c": 10.217}, "sites": [["Sr", "2c", 0.25, 0.25, 0.261], ["Pt", "2a", 0.75, 0.25, 0], ["Pt", "2c", 0.25, 0.25, 0.6052], ["Sb", "2c", 0.25, 0.25, 0.865], ["As", "2b", 0.75, 0.25, 0.5]], "relaxed_in": "r²SCAN", "before_relaxation": {"source": "a calculated one from the Open Quantum Materials Database", "space_group": "P4/nmm", "origin_choice": 2, "cell": {"a": 4.623, "c": 10.297}, "sites": [["Sr", "2c", 0.25, 0.25, 0.2603], ["Pt", "2a", 0.75, 0.25, 0], ["Pt", "2c", 0.25, 0.25, 0.6073], ["Sb", "2c", 0.25, 0.25, 0.8648], ["As", "2b", 0.75, 0.25, 0.5]]}}, "values": {"formation_energy_eV_per_atom": -0.877, "energy_above_hull_meV_per_atom": 14, "cohesive_energy_eV_per_atom": 4.59, "band_gap_eV": 0.0, "states_at_fermi_level_per_eV_per_atom": 0.53, "unenhanced_sommerfeld_coefficient_mJ_per_K2_per_mol_of_atoms": 1.25, "density_g_per_cm3": 10.32, "volume_Å3_per_atom": 21.7, "magnetic_order": "none", "formation_energy_with_spin_orbit_eV_per_atom": -0.851, "band_gap_with_spin_orbit_eV": 0.0, "states_at_fermi_level_with_spin_orbit_per_eV_per_atom": 0.55, "dimensions_of_bonding": 3, "is_polar": false, "nearest_neighbours_Å": {"Pt–As": 2.54, "Pt–Sb": 2.65, "Sr–As": 3.36}, "neighbours": {"Sr": "4 As at 3.36 Å, 4 Sb at 3.50 Å and 9 Pt (5 at 3.52 and 4 at 3.53 Å) [1 more Sb at 4.05 Å]", "Pt1": "4 Sb at 2.69 Å and 4 Pt at 3.26 Å", "Pt2": "4 As at 2.54 Å and 1 Sb at 2.65 Å [PtAs₄, all to one side, with angles of 80 and 130°]", "Sb": "5 Pt (1 at 2.65 and 4 at 2.69 Å) and 4 Sr at 3.50 Å [1 more Sr at 4.05 Å]", "As": "4 Pt at 2.54 Å and 4 Sr at 3.36 Å [distorted AsPt₄Sr₄ triangular dodecahedron]"}, "lowest_mixture_of_other_formulas": [{"formula": "SrPtAs", "space_group": "I4_1md", "share_of_atoms": 0.4, "formation_energy_eV_per_atom": -1.164, "structure_is_from": "Alexandria"}, {"formula": "SrPt4Sb6", "space_group": "C2/c", "share_of_atoms": 0.367, "formation_energy_eV_per_atom": -0.691, "structure_is_by_analogy": true}, {"formula": "Sr2Pt8As", "space_group": "Amm2", "share_of_atoms": 0.133, "formation_energy_eV_per_atom": -0.712, "structure_is_by_analogy": true}, {"formula": "SrPt4As6", "space_group": "C2/c", "share_of_atoms": 0.1, "formation_energy_eV_per_atom": -0.769, "structure_is_from": "the Materials Project"}], "energy_above_that_mixture_meV_per_atom": 14}, "notes_on_the_results": {"notes": ["Through its 4 As, Sr shares a face with 1 Pt, edges with 4 Sr and 4 Pt, and corners with 4 Sr (Sr–As–Sr 87°) and 4 Pt. Through its 4 As, Pt2 shares a face with 1 Sr, edges with 4 Sr and 4 Pt, and corners with 4 Sr and 4 Pt (Pt–As–Pt 130°). That count leaves out Sb.", "The formation energy is relative to fcc Sr (ferromagnetic in r²SCAN, unlike the real metal; the moments lower that metal by about 8 meV per Sr atom), fcc Pt, rhombohedral Sb and black As (not its usual form).", "The relaxed crystal is itself among the listed phases, one from OQMD.", "No lower state came from starting with parallel or opposed spins."]}, "run_times": {"relaxation_and_ground_state": ["The learned potential PET-MAD, first guess at the structure, which DFT may not use (10 atoms): 12 s on 4 vCPUs (AMD EPYC).", "Our DFT code, r²SCAN single point, 10 runs: from 7 s (10 atoms, 144 k-points, light settings) to 31 s (10 atoms, 144 k-points, spin-polarised, light settings) on 4 vCPUs (AMD EPYC), summing to 2.7 min.", "Our DFT code, r²SCAN single point (20 atoms, 72 k-points, spin-polarised, light settings): 15 s on 16 vCPUs (AMD EPYC).", "Our DFT code, r²SCAN relaxation, 2 runs (10 atoms): 8 s (192 k-points, 5 steps) and 28 s (432 k-points, 6 steps) on 16 vCPUs (AMD EPYC).", "Our DFT code, r²SCAN single point with band energies (10 atoms, 196 k-points, bands at 121 k-points): 11 s on 16 vCPUs (AMD EPYC).", "Our DFT code, r²SCAN single point with density of states (10 atoms, 147 k-points, 1,176-point k-mesh for the density of states): 8 s on 16 vCPUs (AMD EPYC).", "Our DFT code, r²SCAN+SOC single point with density of states (10 atoms, 147 k-points, 1,176-point k-mesh for the density of states): 37 s on 16 vCPUs (AMD EPYC).", "Together these used 40 vCPU-minutes."]}}